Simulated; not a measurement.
{"material": "GaN with Zn on 16.7% of the cation sites and Ge on 16.7% of the cation sites, stress-free", "series": ["GaN with 8 Zn on cation sites and 8 X on cation sites, in a cell of 48 formula units, stress-free: the element X changes", "GaN with 8 X on cation sites and 8 Ge on cation sites, in a cell of 48 formula units, stress-free: the element X changes", "GaN with n Zn on cation sites and n Ge on cation sites, in a cell of 48 formula units, stress-free: the number n changes"], "method": "Plane-wave PAW DFT in our DFT code, with static nuclei, in a neutral periodic cell of 48 formula units, Ga32Zn8Ge8N48. Structures were searched with the learned potential PET-MAD, which also proposed the steps, and relaxed on r²SCAN+rVV10's forces at the k-point (¼, ¼, ¼). Values in r²SCAN, PBEsol and LDA are each relaxed again in that functional, on its own lattice, and HSE06's are single points on the r²SCAN+rVV10 structures. Energies, gaps and charges are taken on four k-points that include Γ, after a search for lower electronic states, which also tries spin in the main method, and in the others if the gap is narrow. A gap is between the last filled and the first empty level there, a defect's included. The smooth cutoff is centred at 570 eV, or 510 eV in HSE06. The cell's size and c/a are free, and it keeps its hexagonal shape. The cations are in one fixed quasi-random arrangement. Coordinations are Hoppe's effective ones, with their weighted bond lengths. The dopants' and vacancies' sites aren't searched again in the reversed state, so it can differ in energy. Uniform reversal is a climbing elastic band on which the columns of atoms along c are held in step. The atoms are otherwise free. A barrier is its top over the starting state. That top wasn't tested for a second unstable direction, so a lower way may lie beside it. The polarisation is half the charge that a reversal moves along c, by Berry phases. Those phases, and the images' and the reversed state's energies, are at (¼, ¼, ¼). The steepest slope is the field along c at which the band's own path would run downhill throughout. Nothing is relaxed in a field, so it only estimates the intrinsic coercive field. Real films switch by nuclei and moving walls, at lower fields. The free path holds no atoms, and its barrier depends on the cell's size. It was searched with PET-MAD, on which its way between the saddles rests. The other methods have only the saddle that is highest in the main one.", "known_errors": ["The checks against measurements give mean differences, for r²SCAN+rVV10 unless another method is named. Our marks were set beforehand. A value's is in brackets, and changes between compositions or stresses have to be within 50% of their size, with 80% going the right way.", "The polarisation, against the remanent one of AlScN, AlBN, AlYN, AlGdN, GaScN and ZnMgO films: 7% off on 15 values (mark 10%); the changes are 37% off; 6 of 6 go the right way. This met our marks.", "The steepest slope of a uniform reversal's energy against its polarisation, in stress-free cells, against alloy films' coercive fields: 4.0 times as large on 9 values (mark 50%). This missed our marks. In clamped AlScN it's 6 times. Films switch by nuclei and moving walls.", "That slope's relative changes, against those of coercive fields: the changes are 39% off; 12 of 14 go the right way. This met our marks.", "Barriers have no measured values. Other dopants weren't checked, nor the effects of vacancies.", "VASP's r²SCAN+rVV10 differs by 1% on 6 barriers (of 228 meV per formula unit on average).", "In undoped crystals, on 24 barriers (of 409 meV per formula unit on average), the differences from the RPA are 3% for r²SCAN+rVV10, 4% for r²SCAN, 8% for PBEsol, 4% for LDA and 2% for HSE06.", "The free path is searched twice, the second time harder, and the lower sound one is kept. ", "Our DFT code warns that the Berry phases' mesh is coarse, but 2×2×4 k-points changed 7 polarisations by 0.2% at most.", "Another quasi-random arrangement of the dopants changed 12 uniform barriers by 4% on average, and 19 meV per formula unit at most."], "starting_state": {"r²SCAN+rVV10": {"a_A": 3.181, "c_A": 5.183, "c_over_a": 1.63, "mean_u": 0.3762, "least_and_most_buckling_of_a_column_A": [0.58, 0.7], "volume_per_cation_site_A3": 22.7, "by_element": {"Ga": {"coordination": 3.9, "bond_A": 1.94, "bader_charge_e": 1.67}, "Zn": {"coordination": 3.9, "bond_A": 2.012, "bader_charge_e": 1.12}, "Ge": {"coordination": 3.9, "bond_A": 1.875, "bader_charge_e": 2.07}, "N": {"coordination": 3.9, "bond_A": 1.937, "bader_charge_e": -1.65}}}, "gap_eV": {"r²SCAN+rVV10": 1.22, "HSE06": 2.17}}, "uniform_reversal": {"by the layered hexagonal structure": {"motion": "Each buckled layer flattens, and buckles the other way.", "barrier_meV_per_formula_unit": {"r²SCAN+rVV10": 460.3, "r²SCAN": 466.4, "PBEsol": 433.5, "LDA": 450.3, "HSE06": 463.3}, "polarisation_uC_per_cm2": {"r²SCAN+rVV10": 134.5, "r²SCAN": 133.8, "PBEsol": 134.1, "LDA": 137.0}, "steepest_slope_as_a_field_there_and_back_MV_per_cm": {"r²SCAN+rVV10": [40.7, 40.5], "r²SCAN": [39.8, 39.4], "PBEsol": [38.6, 38.3], "LDA": [40.3, 40.3]}, "reversed_state's_energy_meV_per_formula_unit": {"r²SCAN+rVV10": 0.4, "r²SCAN": 0.4, "PBEsol": 0.4, "LDA": 0.4}, "r²SCAN+rVV10": {"anions'_mean_travel_against_the_cations_A": 1.283, "effective_charge_of_an_anion_over_that_travel_e": -2.97, "images": {"charge_switched_uC_per_cm2": [0.0, 6.5, 17.9, 37.0, 64.2, 97.6, 134.5, 170.8, 204.0, 231.6, 250.9, 262.4, 269.0], "energy_meV_per_formula_unit": [0.0, 24.3, 90.1, 191.0, 314.6, 420.0, 461.1, 421.2, 317.4, 192.6, 90.8, 24.9, 0.4], "largest_force_left_eV_per_A": 0.07}}, "top": {"r²SCAN+rVV10": {"a_A": 3.306, "c_A": 4.7, "c_over_a": 1.421, "mean_u": 0.5, "least_and_most_buckling_of_a_column_A": [-0.01, 0.0], "volume_per_cation_site_A3": 22.24, "by_element": {"Ga": {"coordination": 3.5, "bond_A": 1.938, "bader_charge_e": 1.7}, "Zn": {"coordination": 3.4, "bond_A": 1.997, "bader_charge_e": 1.15}, "Ge": {"coordination": 3.9, "bond_A": 1.902, "bader_charge_e": 2.1}, "N": {"coordination": 3.5, "bond_A": 1.938, "bader_charge_e": -1.67}}}, "gap_eV": {"r²SCAN+rVV10": 1.09, "HSE06": 2.03}}}}, "lowest_free_path_found": {"search": "PET-MAD relaxed 10 paths, towards 1 reversed state. The one that was kept, by its r²SCAN+rVV10 top, began as the route by the layered hexagonal structure, taken by single columns. It has 21 high summits in PET-MAD, of which r²SCAN+rVV10 refined 1.", "barrier_meV_per_formula_unit": {"r²SCAN+rVV10": 108.2, "r²SCAN": 103.0, "PBEsol": 101.3, "LDA": 107.8, "HSE06": 100.7}, "r²SCAN+rVV10": {"barrier_eV_per_cell": 5.19, "barrier_over_the_lowest_uniform_one": 0.24, "columns_at_the_top": {"under a fifth of the way": 11, "on their way": 1, "over four fifths of the way": 12}}, "top": {"r²SCAN+rVV10": {"a_A": 3.19, "c_A": 5.26, "c_over_a": 1.649, "mean_u": 0.5102, "least_and_most_buckling_of_a_column_A": [-0.72, 0.74], "volume_per_cation_site_A3": 23.18, "by_element": {"Ga": {"coordination": 3.9, "bond_A": 1.938, "bader_charge_e": 1.67}, "Zn": {"coordination": 3.9, "bond_A": 2.009, "bader_charge_e": 1.12}, "Ge": {"coordination": 3.7, "bond_A": 1.867, "bader_charge_e": 2.06}, "N": {"coordination": 3.8, "bond_A": 1.934, "bader_charge_e": -1.65}}}, "gap_eV": {"r²SCAN+rVV10": 1.17, "HSE06": 2.11}}}, "changes": {"from": "GaN, stress-free", "the barrier to uniform reversal by the layered hexagonal structure, in meV per formula unit": {"r²SCAN+rVV10": -29.9, "r²SCAN": -29.0, "PBEsol": -34.6, "LDA": -36.7, "HSE06": -26.4, "methods_agree_on_the_sign": "yes"}, "the barrier on the lowest free path found, in meV per formula unit": {"r²SCAN+rVV10": -18.0, "r²SCAN": -17.0, "PBEsol": -17.2, "LDA": -18.8, "HSE06": -15.7, "methods_agree_on_the_sign": "yes"}, "the polarisation that reverses by the layered hexagonal structure, in μC/cm²": {"r²SCAN+rVV10": 0.3, "r²SCAN": 0.3, "PBEsol": 0.4, "LDA": 0.4, "methods_agree_on_the_sign": "too close to tell"}}, "r²SCAN+rVV10_structure_at_the_top_by_the_layered_hexagonal_structure": {"cell_A": [[9.918, 0.0, 0.0], [0.0, 11.452, 0.0], [0.0, 0.0, 9.399]], "fractional_positions": {"Ga": "0.0015 0.9979 0.9706; 0.1694 0.2492 0.9730; 0.0021 0.1653 0.2194; 0.9970 0.9964 0.4667; 0.1688 0.2482 0.4635; 0.0025 0.1663 0.7177; 0.1642 0.4132 0.7156; 0.9973 0.6690 0.2158; 0.1709 0.9171 0.2199; 0.0032 0.5008 0.4643; 0.9934 0.6661 0.7215; 0.1677 0.9210 0.7188; 0.3349 0.1644 0.2213; 0.4987 0.4164 0.2215; 0.4968 0.2508 0.4821; 0.3316 0.5000 0.9560; 0.5014 0.7505 0.9588; 0.4995 0.9185 0.2116; 0.5035 0.7532 0.4818; 0.5021 0.9205 0.7280; 0.8356 0.2484 0.9656; 0.6633 0.1690 0.2168; 0.6662 0.9997 0.4668; 0.8335 0.2472 0.4717; 0.6663 0.1652 0.7232; 0.8355 0.4151 0.7161; 0.6645 0.4979 0.9556; 0.8295 0.9192 0.2030; 0.6656 0.5008 0.4825; 0.8304 0.7553 0.4681; 0.6724 0.6693 0.7248; 0.8319 0.9199 0.7339", "Zn": "0.1693 0.4151 0.2199; 0.3355 0.0009 0.9642; 0.3376 0.0000 0.4742; 0.3312 0.1622 0.7154; 0.4995 0.4155 0.7173; 0.3377 0.6678 0.7208; 0.6644 0.0035 0.9708; 0.8312 0.7511 0.9674", "Ge": "0.0033 0.4989 0.9718; 0.1673 0.7483 0.9546; 0.1645 0.7497 0.4845; 0.4967 0.2519 0.9598; 0.3337 0.6660 0.2216; 0.3317 0.5006 0.4806; 0.8321 0.4168 0.2196; 0.6658 0.6634 0.2156", "N": "0.0010 0.9970 0.2165; 0.1653 0.2477 0.2186; 0.9999 0.1647 0.4643; 0.1666 0.4201 0.4778; 0.0001 0.0011 0.7210; 0.1623 0.2507 0.7178; 0.0012 0.1662 0.9729; 0.1652 0.4199 0.9577; 0.9917 0.5012 0.1997; 0.1696 0.7460 0.2212; 0.0046 0.6659 0.4661; 0.1607 0.9063 0.4702; 0.9967 0.5008 0.7369; 0.1606 0.7493 0.7185; 0.0089 0.6623 0.9710; 0.1620 0.9042 0.9685; 0.3325 0.9974 0.2184; 0.5014 0.2535 0.2008; 0.3359 0.1731 0.4522; 0.4969 0.4200 0.4582; 0.3341 0.9930 0.7199; 0.5035 0.2483 0.7415; 0.3369 0.1742 0.9849; 0.4957 0.4190 0.9806; 0.3358 0.5070 0.2406; 0.4991 0.7422 0.2201; 0.3277 0.6685 0.4540; 0.5052 0.9118 0.4610; 0.3284 0.5001 0.6958; 0.5086 0.7500 0.7224; 0.3274 0.6657 0.9876; 0.5026 0.9101 0.9782; 0.6673 0.0039 0.2328; 0.8334 0.2558 0.2193; 0.6638 0.1727 0.4694; 0.8366 0.4189 0.4545; 0.6681 0.0013 0.7047; 0.8346 0.2515 0.7178; 0.6643 0.1773 0.9708; 0.8375 0.4190 0.9816; 0.6713 0.4988 0.2195; 0.8278 0.7483 0.2312; 0.6652 0.6636 0.4489; 0.8337 0.9180 0.4671; 0.6743 0.5037 0.7188; 0.8333 0.7518 0.7043; 0.6625 0.6604 0.9907; 0.8362 0.9189 0.9692"}}, "run_times": ["one route's r²SCAN+rVV10 relaxations and elastic bands in our DFT code, with starts and steps from PET-MAD (96 atoms): 904 s on 8 vCPUs (AMD EPYC 9755).", "a search for paths with PET-MAD, and its r²SCAN+rVV10 saddles in our DFT code, 2 runs (96 atoms): 1,779 to 5,057 s each on 16 vCPUs (Intel Xeon 6975P-C).", "r²SCAN+rVV10 single points in our DFT code, with a search for lower electronic states and Bader charges (96 atoms): 666 s on 8 vCPUs (AMD EPYC 9755).", "the phases, bands and saddle relaxed again in r²SCAN, in our DFT code, with steps from PET-MAD (96 atoms): 744 s on 8 vCPUs (AMD EPYC 9755).", "r²SCAN single points in our DFT code, with a search for lower electronic states (96 atoms): 256 s on 8 vCPUs (AMD EPYC 9755).", "the phases, bands and saddle relaxed again in PBEsol, in our DFT code, with steps from PET-MAD (96 atoms): 1,004 s on 8 vCPUs (AMD EPYC 9755).", "PBEsol single points in our DFT code, with a search for lower electronic states (96 atoms): 370 s on 8 vCPUs (AMD EPYC 9755).", "the phases, bands and saddle relaxed again in LDA, in our DFT code, with steps from PET-MAD (96 atoms): 435 s on 8 vCPUs (AMD EPYC 9755).", "LDA single points in our DFT code, with a search for lower electronic states (96 atoms): 157 s on 8 vCPUs (AMD EPYC 9755).", "HSE06 single points in our DFT code, with a search for lower electronic states (96 atoms): 126 s on one H100.", "r²SCAN+rVV10 single points in our DFT code, with a search for lower electronic states and Berry phases (96 atoms): 179 s on 8 vCPUs (AMD EPYC 9755).", "r²SCAN single points in our DFT code, with a search for lower electronic states and Berry phases (96 atoms): 176 s on 8 vCPUs (AMD EPYC 9755).", "PBEsol single points in our DFT code, with a search for lower electronic states and Berry phases (96 atoms): 205 s on 8 vCPUs (AMD EPYC 9755).", "LDA single points in our DFT code, with a search for lower electronic states and Berry phases (96 atoms): 140 s on 8 vCPUs (AMD EPYC 9755)."]}